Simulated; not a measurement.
{"formula": "CaYAl6", "space_group": "Pmm2", "property": "orbital make-up of the electronic states", "method": {"name": "r²SCAN, with Löwdin's projections of the states", "program": "our DFT code", "known_error": "In our tests on 61 crystals, our DFT code and VASP agreed within 0.05 eV on a centre and 1 point on a share nine times in ten, but another choice of orbitals often changes a share by 10 to 60% of itself, and typically moves a centre by 0.1 eV, or by 0.3 for an early metal's d and 0.7 for a metal's p."}, "notes": ["Our DFT code projects the states on free atoms' orbitals, made orthogonal by Löwdin's method, and our own script averages over energy, so counts and shares are approximate.", "A shell's centre is the mean energy of the middle 80% of its filled states, over all its element's atoms, and its marks are the means around their 10% and 90% points. Its count includes its share of the bonds, so a formally empty shell has one too.", "Energies are from the Fermi level, and states are counted down to −17 eV. A shell may have gaps between its marks, so its centre is a mean and needn't be a level. Weight in a distant band can pull a mark far out, and the centre too.", "Densities of states are of both spins, and are converged to about 5%, except beside narrow peaks and in dips. Those at the Fermi level are averaged over about 0.1 eV, so beside a steep edge they take in its tail.", "The rest of the states lies in shells that aren't named, such as most elements' outer s, or in no orbital, as between the atoms. Most metals' empty p shells aren't projected on, so their neighbours' counts and shares take in part of that weight.", "The empty d shell of Ca is projected on for the shares, and not for the counts.", "The d shells of Ca and Y are wide enough to take in part of the neighbours' states, so their weight in the filled states and at the Fermi level can be too high."], "values": {"filled_shells": {"Y 4d": {"electrons_per_atom": 2.4, "centre_eV": -1.89, "lower_mark_eV": -5.2, "upper_mark_eV": -0.3}, "Al 3p": {"electrons_per_atom": 2.2, "centre_eV": -3.27, "lower_mark_eV": -7.4, "upper_mark_eV": -0.7}}, "states_at_the_fermi_level_per_eV_per_atom": 0.4, "mean_states_per_eV_per_atom_in_ranges_from_the_fermi_level": {"−1.5 to 0 eV": 0.45, "−0.3 to 0 eV": 0.4, "0 to 0.3 eV": 0.38, "0 to 1.5 eV": 0.42}, "shares_at_the_fermi_level_percent": {"Al 3p": 50, "Y 4d": 25, "Ca 3d": 10, "the rest": 15}, "states_at_the_fermi_level_per_eV_per_atom_of_its_element": {"Ca 3d": 0.32, "Y 4d": 0.79, "Al 3p": 0.27}}, "structure": {"cell": {"a": 4.51, "b": 5.966, "c": 6.022}, "sites": [["Ca", "1a", 0, 0, 0], ["Y", "1d", 0.5, 0.5, 0.2222], ["Al", "1b", 0, 0.5, 0.8558], ["Al", "1c", 0.5, 0, 0.3763], ["Al", "2g", 0, 0.245, 0.4756], ["Al", "2h", 0.5, 0.2643, 0.7433]], "relaxed_in": "r²SCAN", "starting_structure": "a calculated one from the Alexandria database"}, "ground_state": {"method": "r²SCAN", "program": "our DFT code", "energy_above_hull_meV_per_atom": 62, "magnetic_order": "none"}, "notes_on_the_results": {"notes": ["Within 1.5 eV of the Fermi level the density of states, per eV and atom and averaged over about 0.1 eV, is highest (0.67) at +1.30 eV. Within 1.5 eV of the Fermi level it is lowest (0.24) at +0.75 eV."]}, "run_times": {"this_property": ["Our DFT code, r²SCAN single point with density of states, 2 runs (8 atoms, 288 k-points, 1,815-point k-mesh for the density of states): 22 s each on 16 vCPUs (AMD EPYC).", "Of these, the runs added for the analysis of the shells (methods run: r²SCAN) used 5.9 vCPU-minutes.", "Of these, the runs added for the analysis of the Fermi level (methods run: r²SCAN) used 5.9 vCPU-minutes.", "A calculation may also rest on runs that weren't added for it."]}}